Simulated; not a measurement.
{"formula": "C12H18Cu4I4N4", "space_group": "P-1", "property": "band gap", "method": {"name": "HSE06, without phonons or spin–orbit coupling, but for the values that name the coupling", "program": "dft", "known_error": "In our tests on 80 compounds of Cu or Ag, HSE06 missed the measured gap by 0.35 eV on average, and was usually too narrow."}, "notes": ["The change that spin–orbit coupling makes to the gap is from HSE06 made self-consistent with it.", "Coordinates of k are in the reciprocal axes of the conventional cell.", "The remaining notes are on the crystal's structure and ground state.", "r²SCAN binds monovalent Cu in halides too weakly against divalent Cu and the metal, by 0.3 to 0.5 eV for each Cu atom in our tests against measurement. So it makes the real CuCl, CuBr and CuI unstable, and halides with less Cu too stable."], "values": {"band_gap_eV": 3.81, "gap_type": "direct", "valence_top_at": "Γ", "conduction_bottom_at": "Γ", "least_direct_gap_eV": 3.81, "band_gap_with_spin_orbit_eV": 3.7, "least_direct_gap_with_spin_orbit_eV": 3.7}, "structure": {"cell": {"a": 4.169, "b": 10.231, "c": 12.201, "alpha": 108.78, "beta": 95.01, "gamma": 93.72}, "sites": [["N", "2i", 0.0584, 0.2316, 0.2132], ["N", "2i", 0.331, 0.095, 0.2851], ["H", "2i", 0.1305, 0.8987, 0.1619], ["H", "2i", 0.2123, 0.9303, 0.9298], ["H", "2i", 0.1695, 0.9573, 0.4275], ["H", "2i", 0.2385, 0.8754, 0.6076], ["H", "2i", 0.3145, 0.128, 0.5165], ["H", "2i", 0.2941, 0.64, 0.6132], ["H", "2i", 0.3467, 0.4426, 0.3867], ["H", "2i", 0.3706, 0.0492, 0.6917], ["H", "2i", 0.4128, 0.3409, 0.4786], ["Cu", "2i", 0.0223, 0.6111, 0.8442], ["Cu", "2i", 0.4961, 0.4516, 0.8468], ["C", "2i", 0.0342, 0.9043, 0.8546], ["C", "2i", 0.1331, 0.01, 0.1891], ["C", "2i", 0.2796, 0.2282, 0.2978], ["C", "2i", 0.3883, 0.0288, 0.4627], ["C", "2i", 0.4458, 0.3491, 0.3929], ["C", "2i", 0.4507, 0.9515, 0.6387], ["I", "2i", 0.0593, 0.6439, 0.2898], ["I", "2i", 0.4654, 0.3049, -0.0027]], "relaxed_in": "r²SCAN+rVV10", "starting_structure": "a measured one from the Crystallography Open Database"}, "ground_state": {"method": "r²SCAN+rVV10", "program": "dft", "energy_above_hull_meV_per_atom": 170, "band_gap_eV": 2.82, "band_gap_with_spin_orbit_eV": 2.76, "magnetic_order": "none"}, "notes_on_the_results": {"notes": ["The valence bands are as high at the zone-boundary point k = (0, 0, 0.5), to within 0.01 eV."]}, "run_times": {"this_property": ["HSE06 single point with band energies (42 atoms, 20 k-points, bands at 5 k-points): 55 s on 32 vCPUs (AMD EPYC).", "HSE06 single point with band energies (42 atoms, 12 k-points, bands at 1 k-point): 41 s on 16 vCPUs (AMD EPYC).", "HSE06+SOC single point with band energies (42 atoms, 12 k-points, bands at 1 k-point): 9.6 min on 8 vCPUs (AMD EPYC).", "Together these used 1.9 vCPU-hours."]}}